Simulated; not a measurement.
{"formula": "Ca2PuBr6", "space_group": "R-3", "property": "effective masses", "method": {"name": "r²SCAN+rVV10 without spin–orbit coupling or phonons, as the bare bands' conductivity masses, averaged over each edge's carriers at 300 K", "program": "The DFT code and BoltzTraP2 26.3.1"}, "notes": ["A carrier's mass is the harmonic mean over directions.", "The distance to the next band is the least at one k-point, among the states within 0.1 eV of the edge.", "The masses are averaged over magnetic domains.", "A density-of-states mass is that of one band with both spins which would hold as many carriers.", "The moments are held in their order, which a real crystal may have lost at 300 K. Another order, even of nearly the same energy, can halve or double a heavy mass.", "Values are capped at 50 mₑ. A heavier mass is only rough, and the interpolation's noise can make it far too light.", "In reality an actinide's 5f bands are much changed by spin–orbit coupling and by correlation, which are left out, so the figures for any edge that is made of them are only a rough guide.", "Coordinates of k are in the reciprocal axes of the conventional cell.", "The remaining notes are on the crystal's structure and ground state.", "A partly filled 5f shell has several states in r²SCAN, and a calculation can end in one that is up to 0.1 eV per atom above the lowest, with another gap and another ranking of the magnetic orders. In our tests, r²SCAN put plutonium's dihalides, Pu₂Cl₅ and Pu₂Br₅ 50 to 150 meV per atom below mixtures of the metal and the trihalide. That is doubtful, since a study of the phase diagram of Pu and PuCl₃ found no lower chloride (Los Alamos report LADC-5728).", "r²SCAN puts the filled 5f levels of plutonium too high and the empty ones too low, so the real gap may be much wider than r²SCAN's, as it was by 1.5 to 2 eV in our tests of three dioxides.", "The ground state's two gaps alone don't show whether spin–orbit coupling has inverted the bands.", "With spin–orbit coupling a gap in r²SCAN+rVV10 is usually too narrow, unless the bands are inverted, so it needn't be nearer the real one than the gap without.", "r²SCAN+rVV10 can choose the wrong magnetic order, or give one to a crystal that really has none."], "caution": "Some of these results are doubtful; see the notes after them.", "structure": {"cell": {"a": 7.125, "c": 21.692}, "sites": [["Ca", "6c", 0, 0, 0.1778], ["Pu", "3a", 0, 0, 0], ["Br", "18f", -0.0106, 0.3129, 0.9089]], "relaxed_in": "r²SCAN+rVV10", "starting_structure": "a calculated one from the Alexandria database"}, "values": {"electron_mass_mₑ": 3.0, "electron_masses_by_direction_mₑ": {"in the ab plane": 3.0, "along c": 3.0}, "electron_density_of_states_mass_mₑ": 5.5, "effective_density_of_conduction_states_at_300_K_per_cm3": 3.3e+20, "conduction_bottom_at": "near k = (0.55, −0.26, 0.32)", "distance_to_the_next_conduction_band_of_its_spin_eV": 0.17, "distance_to_the_conduction_bottom_of_the_other_spin_eV": 0.41, "hole_mass_mₑ": "over 50", "hole_masses_by_direction_mₑ": {"in the ab plane": "over 50", "along c": 44}, "hole_density_of_states_mass_mₑ": 17, "effective_density_of_valence_states_at_300_K_per_cm3": 1.8e+21, "valence_top_at": "zone-boundary point k = (0.5, 0, 0.5)", "distance_to_the_next_valence_band_of_its_spin_eV": 0.0, "distance_to_the_valence_top_of_the_other_spin_eV": "over 3"}, "ground_state": {"method": "r²SCAN+rVV10", "program": "dft", "energy_above_hull_meV_per_atom": 77, "magnetic_order": "ferromagnetic", "kind_of_order_is_decided_in_this_method": false}, "notes_on_the_results": {"notes": ["Spin–orbit coupling, which is left out, takes much of r²SCAN+rVV10's gap, so the real masses may be far from these, and even several times lighter.", "Holes, whose edge lies at the zone-boundary point k = (0.5, 0, 0.5): 80 mₑ in the ab plane and 43.7 along c, with a harmonic mean of 63. Their density-of-states mass, that of one band with both spins which would hold as many carriers as all their valleys do, is 17.4 mₑ. At the edge's own wavevector, the next band of its spin lies 0.05 eV lower. Among the states within 0.1 eV of the edge, that vertical distance falls to zero. The other spin's edge lies about 4.49 eV lower.", "HSE06 puts the conduction bottom at Γ, so the electrons' masses may differ from these.", "The gap of these bands, 0.47 eV, is well under HSE06's, 1.73, so their edges may be other states than the real ones, or have other shapes.", "The remaining notes are on the crystal's structure and ground state.", "The ground state's moments on plutonium are the spins alone, without the orbital moments that spin–orbit coupling brings. The real moments on plutonium, and their order, may be quite different, or they may vanish.", "A distortion to a lower symmetry strains the crystal by up to 0.5% and shifts atoms by up to 0.03 Å, which is averaged out in the structure that is given."], "on_the_method": {"known_error": "We have no test on magnets or on bands as narrow as its electrons' and holes', whose masses depend strongly on the functional, and whose real carriers often hop as small polarons."}}, "run_times": {"this_property": ["r²SCAN+rVV10 single point with band energies, 6 runs (9 atoms, 168 k-points, spin-polarised): from 64 s (bands at 294 k-points) to 7.0 min (bands at 270 k-points) on 16 vCPUs, summing to 24 min.", "BoltzTraP2, band interpolation and Boltzmann transport (9 atoms, 8 bands, 616 irreducible k-points): 8 s on 4 vCPUs (AMD EPYC).", "Together these used 6.4 vCPU-hours."]}}